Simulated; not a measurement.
{"formula": "Zr2ON2", "space_group": "Pnma", "property": "orbital make-up of the electronic states", "method": {"name": "r²SCAN, with Löwdin's projections of the states", "program": "our DFT code", "known_error": "In our tests on 61 crystals, our DFT code and VASP agreed within 0.05 eV on a centre and 1 point on a share nine times in ten, but another choice of orbitals often changes a share by 10 to 60% of itself, and typically moves a centre by 0.1 eV, or by 0.3 for an early metal's d and 0.7 for a metal's p."}, "notes": ["Our DFT code projects the states on free atoms' orbitals, made orthogonal by Löwdin's method, and our own script averages over energy, so counts and shares are approximate.", "A shell's centre is the mean energy of the middle 80% of its filled states, over all its element's atoms, and its marks are the means around their 10% and 90% points. Its count includes its share of the bonds, so a formally empty shell has one too.", "What a shell has below the lowest energy that is counted, as in the 2s bands of N, O and F, is left out, so its count can be short.", "Energies are from the valence-band top, and states are counted down to −12 eV. A shell may have gaps between its marks, so its centre is a mean and needn't be a level. Weight in a distant band can pull a mark far out, and the centre too.", "The shares of the highest filled and the lowest empty state are means over any states that are degenerate with them. Those within 0.3 eV can differ, since a flatter band nearby can outweigh that state.", "The rest of the states lies in shells that aren't named, such as most elements' outer s, or in no orbital, as between the atoms. Most metals' empty p shells aren't projected on, so their neighbours' counts and shares take in part of that weight."], "caution": "The crystal's structure or ground state is in some doubt; see the notes after the results.", "values": {"filled_shells": {"Zr 4d": {"electrons_per_atom": 2.0, "centre_eV": -3.59, "lower_mark_eV": -5.4, "upper_mark_eV": -1.6}, "O 2p": {"electrons_per_atom": 4.9, "centre_eV": -3.86, "lower_mark_eV": -5.4, "upper_mark_eV": -1.6}, "N 2p": {"electrons_per_atom": 4.1, "centre_eV": -2.74, "lower_mark_eV": -5.0, "upper_mark_eV": -1.0}}, "shares_within_0.3_eV_of_the_valence_band_top_percent": {"N 2p": 75, "O 2p": 15, "Zr 4d": 6, "the rest": 3}, "shares_within_0.3_eV_of_the_conduction_band_bottom_percent": {"Zr 4d": 64, "N 2p": 29, "O 2p": 3, "the rest": 4}, "shares_of_the_highest_filled_state_percent": {"N 2p": 77, "O 2p": 16, "Zr 4d": 4, "the rest": 3}, "shares_of_the_lowest_empty_state_percent": {"Zr 4d": 62, "N 2p": 33, "O 2p": 1, "the rest": 5}}, "structure": {"cell": {"a": 8.533, "b": 3.126, "c": 8.467}, "sites": [["Zr", "4c", 0.0046, 0.25, 0.1781], ["Zr", "4c", 0.1811, 0.25, 0.5016], ["O", "4c", 0.2743, 0.25, 0.1894], ["N", "4c", 0.1234, 0.25, 0.9441], ["N", "4c", 0.4524, 0.25, 0.8671]], "relaxed_in": "r²SCAN", "starting_structure": "a calculated one from the Materials Project"}, "ground_state": {"method": "r²SCAN", "program": "our DFT code", "energy_above_hull_meV_per_atom": 100, "magnetic_order": "none"}, "notes_on_the_results": {"notes": ["The remaining notes are on the crystal's structure and ground state.", "The crystal lies 100 meV per atom above another structure of this formula, one from the Materials Project in space group P1.", "In r²SCAN, a gap as narrow as this crystal's is often half the real one, or less."]}, "run_times": {"this_property": ["Our DFT code, r²SCAN single point with density of states (20 atoms, 144 k-points, 882-point k-mesh for the density of states): 42 s on 16 vCPUs (Intel Xeon)."]}}